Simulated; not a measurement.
{"formula": "BaMn2(PO4)2", "space_group": "C2", "property": "magnetic ground state among collinear orders", "method": {"name": "r²SCAN+U (U = 1.7 eV on Mn)", "program": "dft", "known_error": "On oxides and halides with a U in our tests, it told rightly whether a magnet has a net moment or is an antiferromagnet in 158 of 184, missed measured ordered moments by 0.3 μB on average, and gave an order to 10 of 11 that really have none. Its competing phases and elements may have used any of our builds. Put on one zero, their energies agreed within 0.13 meV per atom in nine of ten, but about one magnetic run in fifty ended in another state."}, "notes": ["The moments are spins alone, and a site's is that within a sphere whose radius is about 0.4 of its atom's shortest bond.", "A label such as Mn1 counts that element's sites, in the structure's order.", "In our tests on oxides of divalent Mn or Ni, the gap in r²SCAN with a U was mostly too narrow, by up to 1.8 eV."], "caution": "Some of these results are doubtful; see the notes after them.", "values": {"magnetic_order": "ferrimagnetic", "kind_of_order_is_decided_in_this_method": true, "net_moment_μB_per_formula_unit": 0.0, "site_moments_μB": {"Mn1": 4.13, "Mn2": [4.13, -4.13], "Mn3": -4.13, "O5": -0.03, "O6": [0.03, -0.03], "O7": 0.03}, "list_of_orders": [{"order": "spins opposed in all of the Mn2–Mn2 pairs at 3.81 Å, all of the Mn1–Mn3 pairs at 3.95 Å, none of the Mn1–Mn1 pairs at 6.11 Å and none of the Mn2–Mn3 pairs at 6.25 Å", "energy_meV_per_magnetic_atom": -6.1}, {"order": "the ground state's order (spins opposed in all of the Mn2–Mn2 pairs at 3.81 Å, all of the Mn1–Mn3 pairs at 3.95 Å, none of the Mn1–Mn1 pairs at 6.11 Å and half of the Mn2–Mn3 pairs at 6.25 Å)", "energy_meV_per_magnetic_atom": -6.1}, {"order": "spins opposed in all of the Mn2–Mn2 pairs at 3.81 Å, all of the Mn1–Mn3 pairs at 3.95 Å, all of the Mn1–Mn1 pairs at 6.11 Å and none of the Mn2–Mn3 pairs at 6.25 Å", "energy_meV_per_magnetic_atom": -6.1}, {"order": "parallel spins", "energy_meV_per_magnetic_atom": 0}]}, "structure": {"cell": {"a": 9.191, "b": 5.163, "c": 25.044, "beta": 90.12}, "sites": [["Ba", "2a", 0, 0, 0], ["Ba", "4c", -0.0097, 0.9151, 0.666], ["Mn", "4c", 0.1214, 0.4799, 0.1136], ["Mn", "4c", 0.2041, 0.389, 0.4468], ["Mn", "4c", 0.1838, 0.3773, 0.7778], ["P", "4c", 0.1523, 0.4351, 0.2477], ["P", "4c", 0.1365, 0.4436, 0.5797], ["P", "4c", 0.1788, 0.4538, 0.9114], ["O", "4c", 0.0218, 0.5172, 0.4067], ["O", "4c", 0.004, 0.5025, 0.7347], ["O", "4c", 0.051, 0.553, 0.9455], ["O", "4c", 0.1146, 0.4451, 0.8543], ["O", "4c", 0.1677, 0.14, 0.2504], ["O", "4c", 0.1501, 0.1488, 0.5849], ["O", "4c", 0.1842, 0.124, 0.0847], ["O", "4c", 0.1786, 0.5385, 0.523], ["O", "4c", 0.1854, 0.5416, 0.1911], ["O", "4c", 0.222, 0.1809, 0.9311], ["O", "4c", 0.2599, 0.5825, 0.2841], ["O", "4c", 0.2613, 0.0965, 0.3828]], "relaxed_in": "r²SCAN+U (U = 1.7 eV on Mn)", "starting_structure": "a calculated one from the Open Quantum Materials Database"}, "ground_state": {"method": "r²SCAN+U", "program": "dft", "energy_above_hull_meV_per_atom": 8}, "notes_on_the_results": {"notes": ["By their coarse meshes of k-points, the list's energies can be several meV off.", "The crystal lies 8 meV per atom above another structure of this formula, one from our own calculations in space group R-3.", "Its opposed Mn moments are equal, as in an antiferromagnet, and it counts as ferrimagnetic only because no symmetry relates their sites. Spins are opposed in all of the Mn2–Mn2 pairs at 3.81 Å and in all of the Mn1–Mn3 pairs at 3.85 Å.", "This is the lowest state found from 43 collinear starts. The list's distances and energies, per Mn, are from rougher runs with fewer k-points, on the structure relaxed from parallel spins. With the full k-points, and relaxed only where that promised a gain, this state lies 6.1 meV per Mn below parallel spins. Relaxing this order promised next to no gain, so its structure is the one to which the parallel start relaxed. In rougher runs, whose k-points may differ, another magnetic order lies only 2.6 meV per Mn above the one that is given, and has a gap in r²SCAN+U that is about 0.3 eV narrower. The list leaves out further states, from −6.1 up."]}}